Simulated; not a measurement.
{"material": "amorphous In₄₁Sn₂₃Zn₂₂W₁₄ oxide", "nominal_atomic_percent": {"In": 15.1, "O": 63.17, "Sn": 8.47, "W": 5.16, "Zn": 8.1}, "how_its_cells_were_made": "The learned potential PET-MAD-S 1.6 cooled 6 melts of about 101 atoms (starting temperature 3300 to 4300 K) at 72 to 94 K/ps, with its pressure corrected to DFT's, to 45% of their starting temperature, and then to 300 K in a few ps. VASP, in r²SCAN+rVV10 without spin, then relaxed each glass's atoms and volume at 0 K. Springs kept the hot anions from pairing. So fast a quench leaves more disorder than a real glass has, and the composition may really crystallise or unmix.", "cell": "Number 6 of 6. One cell's values scatter about the glass's.", "atoms_in_the_cell": {"In": 16, "O": 63, "Sn": 8, "W": 5, "Zn": 8}, "structure": {"method": "A learned potential's quench, last relaxed in r²SCAN+rVV10 by our DFT code.", "cubic_cell_side_angstrom": 10.941, "positions_angstrom": {"In": [[7.37, 7.56, 6.7], [10.31, 0.7, 2.71], [7.13, 10.79, 3.8], [10.11, 8.54, 4.26], [2.96, 9.34, 9.05], [1.45, 8.82, 1.35], [9.07, 3.36, 10.75], [4.98, 8.75, 1.21], [9.72, 5.06, 7.65], [6.55, 3.35, 8.62], [4.27, 5.97, 8.31], [1.14, 7.5, 7.16], [8.43, 0.41, 9.24], [3.26, 5.81, 2.05], [9.84, 8.15, 9.8], [0.78, 3.47, 2.11]], "O": [[0.33, 7.77, 2.73], [2.36, 3.9, 5.85], [4.71, 4.55, 1.18], [10.28, 5.08, 0.01], [0.56, 10.37, 4.89], [6.14, 6.29, 5.07], [9.09, 9.97, 3.12], [2.15, 10.22, 10.8], [1.75, 4.99, 0.89], [1.92, 1.34, 9.09], [7.6, 9.96, 10.58], [5.61, 7.57, 7.92], [2.51, 7.21, 8.92], [5.84, 5.03, 9.8], [7.76, 4.13, 4.16], [4.95, 1.99, 7.97], [0.58, 6.25, 5.42], [5.75, 6.48, 2.32], [1.53, 9.48, 7.51], [6.68, 9.09, 2.45], [3.38, 1.36, 3.25], [7.32, 8.81, 5.05], [3.09, 6.33, 6.51], [7.34, 2.97, 6.55], [9.69, 2.53, 1.68], [10.13, 3.75, 5.88], [0.55, 4.34, 8.49], [5.68, 4.73, 7.18], [10.73, 6.73, 8.52], [10.16, 8.54, 6.33], [8.45, 4.11, 8.91], [1.83, 10.54, 2.5], [3.36, 9.65, 4.64], [7.02, 1.27, 2.27], [0.57, 7.39, 0.04], [5.18, 3.7, 4.68], [5.87, 0.5, 5.45], [4.79, 10.72, 1.56], [2.74, 1.21, 5.65], [3.98, 10.24, 7.36], [10.37, 10.13, 9.08], [4.28, 1.92, 0.07], [3.05, 4.62, 9.35], [6.16, 7.3, 0.0], [8.84, 6.9, 3.49], [2.47, 4.36, 3.46], [0.72, 1.97, 3.66], [10.54, 4.98, 2.93], [3.23, 7.72, 1.25], [10.47, 10.46, 0.89], [8.33, 5.76, 6.27], [1.44, 1.86, 0.85], [8.81, 0.32, 7.11], [0.08, 1.47, 6.75], [10.08, 1.79, 9.67], [8.17, 8.14, 8.54], [7.58, 4.56, 1.05], [8.75, 1.35, 4.29], [7.25, 1.96, 10.12], [4.74, 9.39, 10.07], [8.91, 7.63, 0.68], [6.54, 10.55, 8.13], [3.05, 6.73, 3.94]], "Sn": [[9.05, 2.05, 6.08], [0.56, 0.55, 10.42], [6.45, 8.68, 9.42], [3.15, 0.83, 1.31], [10.23, 6.42, 1.58], [6.94, 7.46, 3.58], [10.74, 10.38, 6.98], [1.25, 5.61, 9.95]], "W": [[2.31, 0.02, 4.35], [2.25, 5.59, 5.07], [5.28, 0.42, 7.14], [6.5, 4.5, 5.49], [6.12, 5.48, 0.62]], "Zn": [[8.5, 9.45, 1.31], [3.25, 2.73, 9.65], [9.48, 5.19, 4.53], [8.06, 2.76, 2.81], [0.67, 2.52, 8.31], [3.49, 2.85, 4.4], [0.94, 2.67, 5.43], [6.04, 1.16, 0.62]]}}, "density": {"method": "The volume that VASP's r²SCAN+rVV10 gave after the learned potential's quench.", "known_error": "It was 4% from the measured density (root mean square) in 45 oxide glasses and dense films.", "g_per_cm3": 6.64}, "thermal_conductivity": {"method": "Calculated by the harmonic theory of Allen and Feldman, in r²SCAN+rVV10 without spin, by our plane-wave PAW DFT code. That relaxed the cell's atoms again at its volume, to 0.003 eV/Å, and found its force constants by perturbation theory, at 500 eV and Γ. They were interpolated to 4×4×4 wavevectors, with the long-ranged forces of the Born charges. A mode's diffusivity sums its couplings to the others by the heat flux, and we gave that sum's delta function a Gaussian's standard deviation of 0.99 meV, which is four spacings of the lower half of the modes. The modes have Bose–Einstein statistics, and the structure is frozen at every temperature. Anharmonicity, the long free paths of sound waves, any electrons' heat and a film's interfaces are left out.", "known_error": "It usually reads low, and it failed its check on films. For about 55 bulk oxide glasses at room temperature, it gave a median 0.8 of the measured value, and 0.65 to 1.1 for eight in ten. About a quarter of those were measured as diffusivities, which we multiplied by our own heat capacities. For 19 oxide and nitride films the median was 0.8 too, but that range was 0.5 to 1.6, and it predicted the changes between one laboratory's films no better than assuming none. In–Zn and In–Ga–Zn oxides read 0.45 to 0.75, and no oxide of Hf or Zr could be checked. Other temperatures are nearly unchecked, and the cold values can be much lower still, as Si₃N₄'s was at 100 K.", "at_300_k_w_per_m_k": 0.693, "along_x_y_and_z_at_300_k_w_per_m_k": [0.643, 0.708, 0.728], "by_temperature_w_per_m_k": {"100 K": 0.408, "150 K": 0.525, "200 K": 0.602, "250 K": 0.656, "300 K": 0.693, "400 K": 0.739, "500 K": 0.764, "600 K": 0.779}}, "dielectric_response": {"method": "Perturbation theory in r²SCAN+rVV10 by our DFT code, on a shifted 2×2×2 mesh, with the ions' part from the harmonic modes at Γ. One soft mode can dominate that part in a cell.", "known_error": "These weren't themselves checked against measurements. In 356 oxide cells both constants were a median 2% above those of a method in VASP, whose static constant erred by about 25% against measured oxides. That one was 1.6 to 1.8 times too high for five of nine films with much La or Zr, and only 0.4 to 0.6 of the four highest measured constants, those of Nb₂O₅, SrTa₂O₆, LaLuO₃ and a bismuth borate.", "electronic_dielectric_constant": 4.22, "static_dielectric_constant": 14.8, "mean_born_charges_e": {"In": 3.37, "O": -2.05, "Sn": 3.97, "W": 5.11, "Zn": 2.24}}, "run_times": ["r²SCAN+rVV10 relaxation, perturbation theory with a field and Allen–Feldman sums in our DFT code (100 atoms): 595 s on 16 vCPUs (AMD EPYC)."]}